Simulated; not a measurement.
{"formula": "TiSe2", "space_group": "R-3m", "property": "plasma frequency and Fermi velocity", "method": {"name": "r²SCAN+rVV10", "program": "The DFT code and BoltzTraP2 26.3.1", "known_error": "In our tests on 28 metals, its plasma frequencies missed the measured ones by 13% in the median and were mostly too high, most of all in the magnets Fe and FeSn, at 1.7 and 2.6 times the measured."}, "notes": ["BoltzTraP2 interpolated the bands from 2317 irreducible k-points. The sums over the Fermi surface are at 300 K, without spin–orbit coupling. The plasma frequency is Drude's, unscreened. All electrons are taken to have one mean free path λ, which isn't calculated. Correlations that make electrons heavier are left out."], "caution": "The crystal's structure or ground state is in some doubt; see the notes after the results.", "structure": {"cell": {"a": 3.541, "c": 18.835}, "sites": [["Ti", "3a", 0, 0, 0], ["Se", "6c", 0, 0, 0.2524]], "relaxed_in": "r²SCAN+rVV10", "starting_structure": "a calculated one from the Open Quantum Materials Database"}, "values": {"plasma_frequency_eV": 1.82, "rms_fermi_velocity_1e5_m_per_s": 3.92, "resistivity_times_mean_free_path_1e-16_ohm_m2": 66.4, "lowest_plasma_frequency_eV": 0.62, "highest_plasma_frequency_eV": 2.18, "resistivity_times_mean_free_path_along_best_axis_1e-16_ohm_m2": 48.1, "resistivity_times_mean_free_path_along_worst_axis_1e-16_ohm_m2": 279}, "measured": ["Measured on TiSe2 (P-3m1): plasma energy 0.992 eV (single crystal, in the basal plane, 300 K, Drude-Lorentz fit to infrared reflectance)."], "ground_state": {"method": "r²SCAN+rVV10", "program": "dft", "energy_above_hull_meV_per_atom": 11, "magnetic_order": "none"}, "notes_on_the_results": {"notes": ["The plasma frequency is 2.18 eV in the ab plane and 0.62 along c, with a root mean square of 1.82. On their own k-mesh, these sums have 0.19 states per eV and atom at the Fermi level.", "The resistivity times λ is 48.1 × 10⁻¹⁶ Ω m² in the ab plane and 279 along c, with a harmonic mean of 66.4.", "The remaining notes are on the crystal's structure and ground state.", "The crystal lies 11 meV per atom above another structure of this formula, in space group P-3m1."]}, "run_times": {"this_property": ["r²SCAN+rVV10 single point with band energies, 5 runs (3 atoms, 784 k-points): from 9 s (bands at 132 k-points) to 13 s (bands at 320 k-points) on 4 vCPUs (AMD EPYC), summing to 56 s.", "r²SCAN+rVV10 single point with band energies, 2 runs (3 atoms, 784 k-points): 7 s (bands at 826 k-points) and 9 s (bands at 2,317 k-points) on 16 vCPUs (AMD EPYC).", "BoltzTraP2, band interpolation and Boltzmann transport, 4 runs (3 atoms, 5 bands): from 5 s (132 irreducible k-points) to 40 s (2,317 irreducible k-points) on 4 vCPUs (AMD EPYC), summing to 61 s.", "Together these used 12 vCPU-minutes."]}}